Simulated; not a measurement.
{"formula": "Ca2Pt4ZnSb3", "space_group": "P-4m2", "property": "plasma frequency and Fermi velocity", "method": {"name": "r²SCAN", "program": "The DFT code and BoltzTraP2 26.3.1", "known_error": "In our tests on 28 metals, its plasma frequencies missed the measured ones by 13% in the median and were mostly too high, most of all in the magnets Fe and FeSn, at 1.7 and 2.6 times the measured."}, "notes": ["BoltzTraP2 interpolated the bands from 654 irreducible k-points. The sums over the Fermi surface are at 300 K, without spin–orbit coupling. The plasma frequency is Drude's, unscreened. All electrons are taken to have one mean free path λ, which isn't calculated. Correlations that make electrons heavier are left out."], "structure": {"cell": {"a": 4.508, "c": 10.578}, "sites": [["Ca", "2g", 0, 0.5, 0.2473], ["Pt", "1a", 0, 0, 0], ["Pt", "1b", 0.5, 0.5, 0], ["Pt", "2g", 0, 0.5, 0.6236], ["Zn", "1c", 0.5, 0.5, 0.5], ["Sb", "1d", 0, 0, 0.5], ["Sb", "2g", 0, 0.5, 0.8666]], "relaxed_in": "r²SCAN", "starting_structure": "a calculated one from the Alexandria database"}, "values": {"plasma_frequency_eV": 4.45, "rms_fermi_velocity_1e5_m_per_s": 6.14, "resistivity_times_mean_free_path_1e-16_ohm_m2": 16.0, "lowest_plasma_frequency_eV": 3.95, "highest_plasma_frequency_eV": 4.68, "resistivity_times_mean_free_path_along_best_axis_1e-16_ohm_m2": 14.2, "resistivity_times_mean_free_path_along_worst_axis_1e-16_ohm_m2": 21.7}, "ground_state": {"method": "r²SCAN", "program": "dft", "energy_above_hull_meV_per_atom": 77, "magnetic_order": "none"}, "notes_on_the_results": {"notes": ["The plasma frequency is 4.68 eV in the ab plane and 3.95 along c, with a root mean square of 4.45. On their own k-mesh, these sums have 0.43 states per eV and atom at the Fermi level.", "The resistivity times λ is 14.2 × 10⁻¹⁶ Ω m² in the ab plane and 21.7 along c, with a harmonic mean of 16.0."]}, "run_times": {"this_property": ["r²SCAN single point with band energies (10 atoms, 216 k-points, bands at 50 k-points): 33 s on 4 vCPUs (Intel Xeon).", "r²SCAN single point with band energies, 6 runs (10 atoms, 216 k-points): from 29 s (bands at 105 k-points) to 44 s (bands at 320 k-points) on 16 vCPUs, summing to 3.9 min.", "BoltzTraP2, band interpolation and Boltzmann transport, 4 runs (10 atoms, 7 bands): from 6 s (50 irreducible k-points) to 11 s (654 irreducible k-points) on 4 vCPUs (AMD EPYC), summing to 29 s.", "Together these used 67 vCPU-minutes."]}}